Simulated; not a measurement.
{"material": "amorphous Ga₇₂In₁₅Sn₁₃ oxide", "family": "amorphous oxide semiconductors", "design": {"base": "Ga", "second": "In", "second_percent": 15, "third": "Sn", "third_percent": 13, "fourth": null, "fourth_percent": 0}, "nominal_atomic_percent": {"Ga": 28.07, "In": 5.85, "O": 61.01, "Sn": 5.07}, "method": "One cell of this glass, which learned potentials quenched from the melt and DFT then relaxed. One cell's values scatter about the glass's. Springs kept the hot anions from pairing. So fast a quench leaves more disorder than a real glass has, and the composition may really crystallise or unmix. VASP then calculated the cells in r²SCAN+rVV10 at one k-point, without spin. A cell counts as relaxed if no force is over 0.15 eV/Å. A learned potential proposes how the ions follow a strain or a field, and directions in which it slides are pinned. That can leave one cell's modulus a fifth too high. The moduli are Voigt's averages, an upper bound. Neighbours are counted within 1.32 times the cation's usual distance to its three nearest anions, and their means are over the cations. The mean bond length averages each kind of bond's median. The formation energy is from the elements' crystals and molecules, whose runs had their own cutoff and k-meshes, with no correction. The electrons' responses are plain r²SCAN's. The spectrum is of independent electrons on a finer mesh, with the empty bands raised by HSE06's shift. Tauc's line is fitted where α is 30,000 to 200,000 per cm, and no gap is given where it ends well below the cells' lowest transitions. The index is at 633 nm, from ε∞ in a finite field, with that spectrum's dispersion.", "check_against_measurements": {"summary": "Against measurements on dense films and bulk glasses of oxides and oxynitrides, this method's mean error, and its root-mean-square error in a change, were: density 1% low and 5% (45 cases); Young's modulus 18% low and 21% (29 cases); index 1% high and 3% (34 cases); dielectric constant κ 3% low and 37% (76 cases); Tauc gap 13% low and 23% (31 cases, and 1 with no value). Over amorphous materials of all sorts, they were 1% high and 2% for 50 bond lengths, and 1% high and 13% for 53 coordination numbers. No formation energy or thermal conductivity was compared.", "properties": {"density": {"bar": "met", "least_change_taken_as_resolved": "12%"}, "Young's modulus": {"bar": "missed, with an error in a change of 21% (23% among films), against a bar of 11% and 64% for predicting no change", "least_change_taken_as_resolved": "26%"}, "refractive index": {"bar": "missed, with an error in a change of 4.1% among films, against a bar of 3.5% and 19% for predicting no change", "least_change_taken_as_resolved": "7%"}, "dielectric constant κ": {"bar": "missed, with an error in a change of 37% (45% among films), against a bar of 15% and 90% for predicting no change", "least_change_taken_as_resolved": "57%"}, "mean bond length": {"bar": "missed, with an error in a change of 2.7% among films, against a bar of 2% and 22% for predicting no change", "least_change_taken_as_resolved": "4%"}, "mean coordination number": {"bar": "missed, with an error in a change of 13% (15% among films), against a bar of 10% and 69% for predicting no change", "least_change_taken_as_resolved": "17%"}}}, "atoms_in_the_cell": {"Ga": 28, "In": 6, "O": 61, "Sn": 5}, "density_g_per_cm3": 5.791, "mean_coordination": 5.051, "mean_bond_length_angstrom": 1.975, "formation_energy_ev_per_atom": -1.927, "static_dielectric_constant": 12.97, "refractive_index": 1.967, "electronic_dielectric_constant": 3.725, "hse06_gap_between_levels_at_gamma_ev": 2.867, "failures": ["It gave no elastic constants. They came out unstable, which this method's noise can cause."], "structure_from_the_learned_potential": {"cubic_cell_side_angstrom": 10.671, "positions_angstrom": {"Ga": [[8.42, 2.675, 6.224], [9.086, 10.556, 1.341], [8.569, 4.061, 8.969], [7.722, 4.715, 1.073], [6.605, 9.464, 5.133], [2.901, 1.668, 0.493], [6.605, 0.169, 8.013], [0.816, 1.524, 2.527], [3.389, 9.872, 2.74], [6.778, 5.65, 6.881], [10.449, 1.675, 9.965], [7.657, 8.643, 9.754], [0.964, 2.899, 5.234], [8.507, 4.649, 3.707], [2.823, 7.136, 8.34], [6.98, 1.81, 3.396], [5.658, 6.238, 9.734], [5.976, 2.866, 8.172], [3.375, 1.689, 8.1], [2.719, 4.722, 10.273], [1.032, 0.587, 6.953], [6.593, 9.219, 1.787], [0.45, 8.408, 2.246], [9.437, 8.725, 7.381], [2.909, 6.552, 2.509], [9.18, 7.343, 4.91], [1.233, 9.719, 10.001], [0.933, 3.944, 7.987]], "In": [[5.093, 3.956, 2.149], [3.612, 1.596, 4.69], [0.494, 4.974, 2.517], [6.565, 1.606, 0.299], [4.586, 9.43, 10.134], [1.111, 6.227, 5.774]], "O": [[2.857, 10.611, 10.337], [5.442, 5.252, 5.48], [8.833, 5.401, 10.21], [4.177, 8.453, 8.358], [2.578, 0.861, 2.425], [7.027, 3.016, 1.838], [2.448, 7.753, 6.555], [10.095, 7.166, 6.565], [10.134, 8.671, 3.777], [6.809, 6.696, 8.373], [9.875, 5.791, 4.131], [7.611, 6.378, 5.323], [1.461, 7.922, 9.489], [2.828, 2.986, 9.656], [2.362, 8.354, 2.325], [7.932, 3.119, 4.504], [5.04, 1.413, 8.886], [7.54, 0.42, 4.598], [6.767, 8.45, 3.434], [0.441, 0.295, 8.896], [1.553, 1.108, 5.07], [3.873, 10.14, 4.502], [4.774, 9.57, 1.581], [10.113, 3.071, 8.813], [9.917, 1.673, 5.869], [9.283, 4.291, 1.99], [0.226, 9.709, 0.926], [1.701, 2.344, 7.425], [2.762, 3.642, 4.884], [8.907, 1.18, 0.084], [5.233, 2.422, 3.709], [9.941, 0.576, 2.922], [5.998, 5.057, 0.425], [0.597, 3.094, 3.418], [5.299, 8.022, 5.452], [5.305, 4.542, 7.911], [7.179, 0.385, 2.003], [3.75, 6.149, 9.699], [2.475, 5.305, 7.358], [7.982, 9.595, 8.155], [5.628, 10.273, 6.56], [7.152, 3.129, 9.631], [1.731, 6.156, 3.821], [4.576, 5.989, 2.834], [9.427, 8.025, 9.205], [8.369, 8.945, 5.634], [2.818, 0.015, 7.335], [8.103, 4.289, 7.191], [0.172, 6.81, 1.353], [8.241, 8.943, 0.912], [4.559, 2.29, 0.95], [7.104, 5.486, 2.835], [0.998, 1.986, 0.704], [6.093, 7.909, 10.589], [2.455, 5.039, 1.411], [0.267, 4.299, 6.27], [7.241, 1.771, 7.312], [1.018, 5.155, 9.481], [6.452, 10.393, 9.898], [10.614, 9.868, 6.429], [4.383, 2.398, 6.623]], "Sn": [[5.997, 6.662, 4.092], [3.937, 4.337, 6.341], [3.892, 9.185, 6.413], [9.535, 10.525, 4.803], [10.495, 6.652, 10.084]]}}, "structure_relaxed_by_dft": {"cubic_cell_side_angstrom": 10.648, "positions_angstrom": {"Ga": [[8.419, 2.696, 6.217], [9.035, 10.515, 1.332], [8.551, 4.073, 8.967], [7.694, 4.708, 1.072], [6.583, 9.45, 5.116], [2.869, 1.649, 0.504], [6.593, 0.179, 8.006], [0.795, 1.522, 2.524], [3.383, 9.862, 2.735], [6.78, 5.693, 6.888], [10.397, 1.663, 9.938], [7.63, 8.564, 9.695], [0.962, 2.884, 5.244], [8.521, 4.622, 3.668], [2.802, 7.118, 8.32], [6.96, 1.799, 3.385], [5.63, 6.216, 9.729], [5.969, 2.895, 8.157], [3.373, 1.683, 8.124], [2.723, 4.7, 10.255], [1.04, 0.577, 6.932], [6.564, 9.138, 1.724], [0.452, 8.4, 2.235], [9.431, 8.709, 7.36], [2.919, 6.541, 2.487], [9.173, 7.33, 4.887], [1.216, 9.698, 9.963], [0.932, 3.932, 7.981]], "In": [[5.034, 3.934, 2.134], [3.628, 1.587, 4.739], [0.514, 4.946, 2.504], [6.543, 1.591, 0.294], [4.558, 9.409, 10.103], [1.109, 6.21, 5.746]], "O": [[2.839, 10.613, 10.248], [5.449, 5.234, 5.472], [8.792, 5.431, 10.197], [4.185, 8.415, 8.331], [2.554, 0.854, 2.391], [6.989, 3.012, 1.847], [2.428, 7.747, 6.527], [10.081, 7.136, 6.556], [10.115, 8.655, 3.764], [6.825, 6.748, 8.403], [9.884, 5.774, 4.113], [7.608, 6.377, 5.317], [1.459, 7.901, 9.47], [2.819, 2.967, 9.615], [2.364, 8.34, 2.303], [7.911, 3.121, 4.495], [5.062, 1.419, 8.896], [7.523, 0.432, 4.6], [6.709, 8.445, 3.417], [0.412, 0.289, 8.848], [1.565, 1.086, 5.04], [3.88, 10.109, 4.498], [4.746, 9.577, 1.555], [10.079, 3.065, 8.786], [9.911, 1.671, 5.866], [9.289, 4.244, 1.946], [0.223, 9.702, 0.914], [1.706, 2.342, 7.386], [2.763, 3.631, 4.907], [8.848, 1.163, 0.067], [5.204, 2.408, 3.705], [9.902, 0.565, 2.914], [5.951, 5.034, 0.442], [0.582, 3.088, 3.43], [5.291, 7.976, 5.468], [5.303, 4.604, 7.936], [7.151, 0.352, 1.992], [3.727, 6.155, 9.708], [2.47, 5.304, 7.37], [7.972, 9.582, 8.12], [5.608, 10.268, 6.545], [7.134, 3.144, 9.635], [1.753, 6.138, 3.807], [4.583, 5.967, 2.839], [9.429, 8.009, 9.176], [8.346, 8.929, 5.615], [2.837, 0.023, 7.307], [8.081, 4.312, 7.187], [0.194, 6.783, 1.358], [8.244, 8.872, 0.892], [4.534, 2.279, 0.937], [7.156, 5.54, 2.807], [0.966, 2.006, 0.696], [6.059, 7.881, 10.622], [2.491, 4.977, 1.429], [0.254, 4.3, 6.269], [7.234, 1.789, 7.298], [1.011, 5.139, 9.483], [6.437, 10.335, 9.882], [10.612, 9.832, 6.39], [4.409, 2.432, 6.661]], "Sn": [[6.004, 6.643, 4.079], [3.936, 4.358, 6.346], [3.89, 9.153, 6.4], [9.51, 10.507, 4.793], [10.471, 6.64, 10.077]]}}, "run_times": ["melt and quench on the learned potential PET-MAD-S 1.6 (with VASP's single points, to correct its pressure), 6 runs (100 atoms): 3,820 to 6,636 s each on 16 vCPUs (AMD EPYC).", "r²SCAN+rVV10 relaxation in VASP, 6 runs (100 atoms): 1,534 to 4,257 s each on 16 vCPUs (AMD EPYC, Intel Xeon).", "r²SCAN response to a field in VASP, 4 runs (100 atoms): 2,591 to 5,841 s each on 16 vCPUs (AMD EPYC).", "r²SCAN+rVV10 force constants in VASP, 4 runs (100 atoms): 1,439 to 6,434 s each on 16 vCPUs (AMD EPYC, Intel Xeon).", "r²SCAN+rVV10 elastic constants in VASP, with no result: 3,474 s on 16 vCPUs (Intel Xeon).", "HSE06 levels in VASP, 4 runs (100 atoms): 283 to 532 s each on 16 vCPUs (AMD EPYC).", "r²SCAN optical spectrum in VASP, 4 runs (100 atoms): 1,200 to 2,539 s each on 16 vCPUs (AMD EPYC, Intel Xeon).", "r²SCAN+rVV10 elastic constants in VASP, 5 runs (100 atoms): 2,093 to 3,984 s each on 16 vCPUs (AMD EPYC, Intel Xeon)."]}